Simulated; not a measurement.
{"formula": "HgF2", "space_group": "Fm-3m", "property": "relaxed structure and ground state", "method": {"name": "r²SCAN", "program": "dft", "spin_orbit_shift_from": {"band gap": "r²SCAN+SOC", "formation energy": "r²SCAN+SOC"}, "in_general": "The crystal is relaxed with density functional theory in a plane-wave PAW code, using r²SCAN, a meta-GGA functional, with spin. DFT starts from a learned potential's guess (PET-MAD or PET-OMat) where that lies near the starting structure, and from the starting structure too where the guess goes far. A few collinear magnetic orders are tried wherever a moment survives, and the relaxation keeps the starting symmetry unless such an order lowers it. All this is at 0 K, for perfectly ordered crystals, without zero-point energy, spin–orbit coupling, a Hubbard U or long-range dispersion forces."}, "structure": {"cell": {"a": 5.547}, "sites": [["Hg", "4a", 0, 0, 0], ["F", "8c", 0.25, 0.25, 0.25]], "relaxed_in": "r²SCAN", "starting_structure": "a measured one from the Crystallography Open Database", "before_relaxation": {"space_group": "Fm-3m", "cell": {"a": 5.54}, "sites": [["Hg", "4a", 0, 0, 0], ["F", "8c", 0.25, 0.25, 0.25]]}}, "values": {"volume_Å3_per_atom": 14.23, "density_g_per_cm3": 9.28, "formation_energy_eV_per_atom": -1.614, "cohesive_energy_eV_per_atom": 2.35, "band_gap_eV": 1.5, "least_direct_gap_eV": 1.5, "formation_energy_with_spin_orbit_eV_per_atom": -1.591, "band_gap_with_spin_orbit_eV": 1.07, "magnetic_order": "none"}, "measured": ["Measured at an unlisted temperature: a = 5.540 Å (Ebert and Woitinek, Zeitschrift für anorganische und allgemeine Chemie, 1933; COD 1010580). Cells that old were often given in kX units, and so may be 0.2% too short. The relaxed volume is 0.4% larger."], "notes_on_the_results": {"notes": ["Relaxed HgF₂: space group Fm-3m, 3 atoms in the primitive cell, 14.23 Å³ per atom, 9.28 g/cm³", "Neighbours: Hg has 8 F at 2.40 Å [HgF₈ cube]. F has 4 Hg at 2.40 Å. The shortest Hg–Hg distance is 3.92 Å.", "Formation energy: −1.614 eV per atom, from solid Hg (space group R-3m) and F₂ molecules.", "Magnetism: no moments survive from a start with parallel spins.", "Band gap (r²SCAN): 1.50 eV, direct, at Γ.", "Band gap in r²SCAN, with spin–orbit coupling: 1.07 eV, against 1.50 eV without it. With it the gap is direct, or nearly so.", "In r²SCAN the coupling raises the formation energy by 0.023 eV per atom, to −1.591."]}, "run_times": {"this_calculation": ["r²SCAN single point, 2 runs (3 atoms): 2 s (6×6×6 k-mesh, spin-polarised) and 2 s (5×5×5 k-mesh) on 4 vCPUs.", "r²SCAN relaxation, 2 runs (3 atoms): 3 s (1,024 k-points, 2 steps) and 4 s (6×6×6 k-mesh, 4 steps) on 4 vCPUs.", "r²SCAN single point with band energies, 2 runs (3 atoms, 6×6×6 k-mesh): 1 s (bands at 2 k-points) and 3 s (bands at 68 k-points) on 4 vCPUs.", "r²SCAN+SOC single point with band energies, 2 runs (3 atoms, 5×5×5 k-mesh): 2 s (bands at 6 k-points) and 11 s (with a search for the band edges over many further k-points) on 4 vCPUs.", "Together these used 1.9 vCPU-minutes."]}}